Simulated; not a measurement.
{"formula": "LaPd2Pt", "space_group": "P4/mmm", "property": "orbital make-up of the electronic states", "method": {"name": "r²SCAN, with Löwdin's projections of the states", "program": "our DFT code", "known_error": "In our tests on 61 crystals, our DFT code and VASP agreed within 0.05 eV on a centre and 1 point on a share nine times in ten, but another choice of orbitals often changes a share by 10 to 60% of itself, and typically moves a centre by 0.1 eV, or by 0.3 for an early metal's d and 0.7 for a metal's p."}, "notes": ["Our DFT code projects the states on free atoms' orbitals, made orthogonal by Löwdin's method, and our own script averages over energy, so counts and shares are approximate.", "A shell's centre is the mean energy of the middle 80% of its filled states, over all its element's atoms, and its marks are the means around their 10% and 90% points. Its count includes its share of the bonds, so a formally empty shell has one too.", "Energies are from the Fermi level, and states are counted down to −12 eV, or −17 for La 5d. A shell may have gaps between its marks, so its centre is a mean and needn't be a level. Weight in a distant band can pull a mark far out, and the centre too.", "Densities of states are of both spins, and are converged to about 5%, except beside narrow peaks and in dips. Those at the Fermi level are averaged over about 0.1 eV, so beside a steep edge they take in its tail.", "The d shell of La is wide enough to take in part of the neighbours' states, so its weight in the filled states and at the Fermi level can be too high.", "The f shell of La is empty in the free atom, so its count is mixed in from other states, and its weight in the filled states and at the Fermi level depends much on the projection.", "These states are calculated without spin–orbit coupling, which would split Pt 5d."], "caution": "Some of these results are doubtful; see the notes after them.", "values": {"filled_shells": {"La 5d": {"electrons_per_atom": 2.2, "centre_eV": -3.1, "lower_mark_eV": -4.6, "upper_mark_eV": -0.8}, "La 4f": {"electrons_per_atom": 0.3, "centre_eV": -2.37, "lower_mark_eV": -3.9, "upper_mark_eV": -1.0}, "Pd 4d": {"electrons_per_atom": 9.3, "centre_eV": -2.57, "lower_mark_eV": -4.1, "upper_mark_eV": -1.1}, "Pt 5d": {"electrons_per_atom": 9.0, "centre_eV": -2.65, "lower_mark_eV": -4.2, "upper_mark_eV": -1.1}}, "states_at_the_fermi_level_per_eV_per_atom": 0.26, "mean_states_per_eV_per_atom_in_ranges_from_the_fermi_level": {"−1.5 to 0 eV": 0.87, "−0.3 to 0 eV": 0.41, "0 to 0.3 eV": 0.22, "0 to 1.5 eV": 0.15}, "shares_at_the_fermi_level_percent": {"La 5d": 29, "Pd 4d": 15, "Pt 5d": 11, "La 4f": 2, "the rest": 42}, "states_at_the_fermi_level_per_eV_per_atom_of_its_element": {"La 5d": 0.3, "La 4f": 0.025, "Pd 4d": 0.079, "Pt 5d": 0.12}}, "structure": {"cell": {"a": 4.214, "c": 4.194}, "sites": [["La", "1a", 0, 0, 0], ["Pd", "2e", 0, 0.5, 0.5], ["Pt", "1c", 0.5, 0.5, 0]], "relaxed_in": "r²SCAN", "starting_structure": "a calculated one from the Alexandria database"}, "ground_state": {"method": "r²SCAN", "program": "our DFT code", "energy_above_hull_meV_per_atom": 33, "magnetic_order": "none"}, "notes_on_the_results": {"notes": ["Within 1.5 eV of the Fermi level the density of states, per eV and atom and averaged over about 0.1 eV, is highest (1.53) at the lower end of that range. Within 1.5 eV of the Fermi level it is lowest (0.086) at +1.20 eV.", "The rest of the states lies in shells that aren't named, such as most elements' outer s, or in no orbital, as between the atoms. At the Fermi level it is so large that the named shells are a poor description. Most metals' empty p shells aren't projected on, so their neighbours' counts and shares take in part of that weight.", "The remaining notes are on the crystal's structure and ground state.", "Spin–orbit coupling takes the ground state's density of states at the Fermi level from 0.26 to 0.31 per eV per atom."]}, "run_times": {"this_property": ["Our DFT code, r²SCAN single point with density of states (4 atoms, 9×9×9 k-mesh, 16×16×16 k-mesh for the density of states): 24 s on 4 vCPUs (AMD EPYC)."]}}